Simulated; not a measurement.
{"formula": "Cs2AgNbS4", "space_group": "Fddd", "property": "electric field gradients and quadrupole couplings", "method": {"name": "r²SCAN+rVV10", "program": "dft", "known_error": "In our tests on 74 crystals, 83 quadrupole couplings of various elements lay typically 10% from the measured ones, and within 25% four times in five, though small ones can be far off."}, "notes": ["The gradients are for atoms at rest. Vzz is the tensor's principal value of largest size. A coupling is the size of eQVzz/h, for the isotope's tabulated quadrupole moment Q (Stone, IAEA, INDC(NDS)-0833, 2021).", "The remaining notes are on the crystal's structure and ground state.", "r²SCAN+rVV10 puts Cu's and Ag's filled d levels too high, so such a compound's gap is typically 0.6 to 1.1 eV too narrow, and can close."], "structure": {"origin_choice": 2, "cell": {"a": 5.934, "b": 14.034, "c": 24.375}, "sites": [["Cs", "16g", 0.125, 0.125, 0.4453], ["Ag", "8a", 0.125, 0.125, 0.125], ["Nb", "8b", 0.125, 0.125, 0.625], ["S", "32h", 0.0924, 0.2786, 0.9297]], "relaxed_in": "r²SCAN+rVV10", "starting_structure": "a measured one from the Crystallography Open Database"}, "values": {"sites": {"Cs": {"Vzz_1e21_V_per_m2": 2.2, "asymmetry": 0.24, "isotope": "133Cs", "quadrupole_coupling_size_MHz": 0.182, "highest_NQR_line_MHz": 0.039}, "Ag": {"Vzz_1e21_V_per_m2": -5.0, "asymmetry": 0.19}, "Nb": {"Vzz_1e21_V_per_m2": -1.21, "asymmetry": 0.21, "Vzz_axis": "along b", "isotope": "93Nb", "quadrupole_coupling_size_MHz": 9.37, "highest_NQR_line_MHz": 1.56}, "S": {"Vzz_1e21_V_per_m2": 4.45, "asymmetry": 0.39, "isotope": "33S", "quadrupole_coupling_size_MHz": 7.47, "highest_NQR_line_MHz": 3.83}}}, "ground_state": {"method": "r²SCAN+rVV10", "program": "dft", "energy_above_hull_meV_per_atom": 0, "magnetic_order": "none"}, "notes_on_the_results": {"notes": ["By Löwdin's projections, Nb's d orbitals hold 3.93 electrons, and dxy + dx²−y² − (dxz + dyz)/2 − dz² is −0.01, with z along the axis of Vzz. These counts move charge from anions to cations, so they compare only between sites with like neighbours, and to about 0.03 electron. A positive imbalance makes Vzz more positive, but uneven p orbitals, which aren't counted, often outweigh it."]}, "run_times": {"this_property": ["r²SCAN+rVV10 single point with electric field gradients (16 atoms, 80 k-points): 12 s on 16 vCPUs (AMD EPYC).", "r²SCAN+rVV10 single point (16 atoms, 80 k-points): 17 s on 16 vCPUs (AMD EPYC).", "Together these used 7.7 vCPU-minutes."]}}